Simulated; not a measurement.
{"material": "amorphous Al₀.₅Ca₀.₅O₀.₇₆N₀.₃₃ on 4H-SiC", "family": "amorphous insulators on GaN and silicon carbide", "design": {"channel": "4H-SiC", "host": "Al", "guest": "Ca", "share": 0.5, "nitrogen": 0.3}, "what": "band alignment of amorphous Al₀.₅Ca₀.₅O₀.₇₆N₀.₃₃ on 4H-SiC(0001)", "method": "The line-up is the mean of 10 stacks in r²SCAN, and the insulator's edges are the median of 6 vibrating cells in dielectric-dependent PBE0. All were quenched with the learned potential PET-MAD. The channel's edges are HSE06's, with spin–orbit coupling. The code is our DFT code, but for the channel's lattice and spin–orbit shift and the permittivity, which are VASP's. The interfaces are abrupt, with no interlayer. A stack has a gap if r²SCAN gives it over 0.3 eV at its one k-point. The others are averaged in, and the barriers are unsound if they are the majority. VASP is version 6.6.1, in our patched build r9 for the channel, and our patched build r10 for the permittivity. Stacks and cells of the glass are tested by their structures, with limits of our own, and those that fail are left out of the means. A stack fails if no chain of bonds leads through its insulator, if it holds a molecule of N₂, or if it partly crystallised. A cell of the glass fails for either of the last two reasons, and also counts as partly crystallised if neighbouring cations' bond-order vectors q₆ overlap by over 0.5 on average. One with a bond between two anions is also run in r²SCAN on 2×2×2 k-points, and fails unless it has a gap of at least 0.5 eV there. Any that fail several tests are counted under only one. The method's own check against measurements was made without these tests. PET-MAD gives forces in two ways, as the gradient of its energy and by a quicker direct prediction, which needn't agree with it. The glass alone was quenched with the gradient. The stacks, and the glasses in the method's own check against measurements, were quenched with the direct forces. On average, the middles of the stacks' films are 87% as dense as the glass. In 1 of the 10 stacks that count, the film has a bond between two anions. The optical permittivity is from r²SCAN in VASP.", "check_against_measurements": {"summary": "Barriers for holes were compared with 18 photoemission values from three groups, mostly of simple oxides on GaN. A change of insulator within one group's values was 0.63 eV off, against 1.03 eV for predicting no change, but among the metal oxides alone it was hardly better than predicting no change. Barriers for electrons failed the same check (1.6 eV off, no better than no change), and oxynitrides, the interface's own dipole and the other properties are unchecked.", "properties": {"barrier for holes": {"bar": "missed, with an error in a change of 0.63 eV, where 0.5 was allowed and predicting no change gives 1.03", "least_change_taken_as_resolved": "0.65 eV"}}, "failed": {"barrier for electrons": "an error in a change of 1.63 eV, against a bar of 0.50 and 1.60 for predicting no change"}}, "known_limit": "Against 12 measured cases on GaN and SiC, ten of this method's conduction edges were within about 0.8 eV, as often high as low. MgO's was about 3 eV too low, and that of an oxide of Al and Ti 1.5 eV too high. So a change in the barrier for electrons between insulators was no better than predicting none.", "caveats": ["By our own rule, a cell is partly crystallised if its cations' strongest Bragg peak is over half a perfect crystal's. Glassy ones have 0.15 to 0.4 of it, and some lie between.", "The hybrid's gaps of these glasses can miss those of real films by about 2 eV either way. Silica's is 9.9 eV against a measured 8.9 (Afanas'ev and Stesmans, 2000), and MgO's barriers on GaN are 2.3 eV for holes and 0.1 for electrons, against a measured 1.2 and 2.8 (Supardan and colleagues, 2019)."], "against_photoemission": "This very pair wasn't compared. In the check's Al₂O₃ on 4H-SiC, the insulator's conduction edge over the channel's valence edge is 0.82 eV below one group's measured value, and the barrier for holes is 0.71 eV above one group's measured value. In the check's Al₂Hf₂O₇ on 4H-SiC, the insulator's conduction edge over the channel's valence edge is 0.24 eV below one group's measured value, and the barrier for holes is 1.01 eV above one group's measured value. Nitrogen moves the valence edge, and this design may miss by another amount.", "percent_of_stacks_with_a_gap": 90.0, "channel_gap_ev": 3.137, "values": {"electron_barrier_ev": 0.037, "hole_barrier_ev": 1.047, "insulator_gap_ev": 4.221, "density_g_cm3": 2.914, "optical_permittivity": 3.433}, "standard_errors_of_sampling": {"electron_barrier_ev": 0.267, "hole_barrier_ev": 0.27, "insulator_gap_ev": 0.037, "density_g_cm3": 0.021, "optical_permittivity": 0.015}, "tests_of_the_structures": {"stacks": {"calculated": 10, "passed": 10}, "cells_of_the_glass": {"calculated": 6, "passed": 6}}, "definitions": "The barrier for holes is the channel's valence edge less the insulator's, and that for electrons is the insulator's conduction edge less the channel's. By our own rule, the glass's valence edge passes over one filled level for every 20 anions, which in oxides usually puts it 0.2 to 0.7 eV under the highest, and with nitrogen can put it further. Its conduction edge passes over up to as many empty levels that are spread over fewer than ten atoms.", "run_times": ["r²SCAN and HSE06 on the channel's crystal in our DFT code (8 atoms): 8 s on 16 vCPUs (Intel Xeon).", "melt and quench of the insulator on the channel with PET-MAD, 10 runs (295 atoms): 823 to 1,951 s each on 16 vCPUs (AMD EPYC, Intel Xeon).", "r²SCAN relaxation of the stack in our DFT code, 10 runs (391 atoms): 175 to 945 s each on 16 vCPUs (AMD EPYC, Intel Xeon).", "melt, quench and vibrations of the glass with PET-MAD, on its energy's gradient, 6 runs (121 atoms): 3,616 to 4,024 s each on 4 vCPUs (AMD EPYC).", "r²SCAN relaxation of the glass in our DFT code, 6 runs (121 atoms): 118 to 326 s each on 16 vCPUs (AMD EPYC, Intel Xeon).", "levels of the glass in our DFT code, once with HSE06 and twice with dielectric-dependent PBE0, 6 runs (121 atoms): 220 to 480 s each on 16 vCPUs (AMD EPYC, Intel Xeon)."]}